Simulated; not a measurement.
{"formula": "CuCo4S8", "space_group": "F-43m", "property": "plasma frequency and Fermi velocity", "method": {"name": "r²SCAN", "program": "The DFT code and BoltzTraP2 26.3.1", "known_error": "In our tests on 28 metals, its plasma frequencies missed the measured ones by 13% in the median and were mostly too high, most of all in the magnets Fe and FeSn, at 1.7 and 2.6 times the measured."}, "notes": ["BoltzTraP2 interpolated the bands from 104 irreducible k-points. The sums over the Fermi surface are at 300 K, without spin–orbit coupling. The plasma frequency is Drude's, unscreened. All electrons are taken to have one mean free path λ, which isn't calculated. Correlations that make electrons heavier are left out."], "structure": {"cell": {"a": 9.368}, "sites": [["Cu", "4a", 0, 0, 0], ["Co", "16e", 0.3777, 0.3777, 0.3777], ["S", "16e", 0.1366, 0.1366, 0.1366], ["S", "16e", 0.6143, 0.6143, 0.6143]], "relaxed_in": "r²SCAN", "starting_structure": "a calculated one from the Alexandria database"}, "values": {"plasma_frequency_eV": 2.29, "rms_fermi_velocity_1e5_m_per_s": 2.19, "resistivity_times_mean_free_path_1e-16_ohm_m2": 23.7}, "ground_state": {"method": "r²SCAN", "program": "dft", "energy_above_hull_meV_per_atom": 64, "magnetic_order": "none"}, "notes_on_the_results": {"notes": ["On their own k-mesh, these sums have 0.66 states per eV and atom at the Fermi level."]}, "run_times": {"this_property": ["r²SCAN single point with band energies, 2 runs (13 atoms, 6×6×6 k-mesh): 13 s (bands at 20 k-points) and 18 s (bands at 45 k-points) on 4 vCPUs (AMD EPYC).", "r²SCAN single point with band energies, 3 runs (13 atoms, 6×6×6 k-mesh): from 11 s (bands at 104 k-points) to 28 s (bands at 320 k-points) on 16 vCPUs (AMD EPYC), summing to 67 s.", "BoltzTraP2, band interpolation and Boltzmann transport, 3 runs (13 atoms, 5 bands): from 4 s (20 irreducible k-points) to 5 s (45 irreducible k-points) on 4 vCPUs (AMD EPYC), summing to 13 s.", "Together these used 21 vCPU-minutes."]}}